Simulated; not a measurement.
{"formula": "CuMg5O6", "space_group": "C2/m", "property": "magnetic ordering temperature, exchange couplings and magnons", "method": {"name": "r²SCAN fit to collinear orders' energies, with a classical Monte Carlo", "program": "The DFT code and UppASD 6.0.2", "known_error": "Our tests had too few crystals with such spins to give its error."}, "notes": ["These values belong to the calculated collinear order, which may well not be the real one, and another order would have others.", "The couplings are from the energies of collinear orders, with the relaxed crystal held. 10 runs were made, in cells of up to 24 atoms. The k-meshes have 42 to 48 points.", "They are fitted to E = −Σ J e·e over pairs of unit vectors, so a positive J favours parallel spins. There are 5 couplings, out to 6.6 Å, which take in those of longer bonds. They have as many terms as there are energies, so nothing tests the fit.", "This fit gave KCuF₃ five times its measured temperature, so with spins on Cu its temperatures may be far too high.", "The model leaves out anisotropy, which can hold a collinear order against a small gain.", "The Curie–Weiss temperature is much rougher than an ordering temperature, and can have the wrong sign where couplings compete.", "A coupling's neighbours are the number of such pairs that an atom of its first site has, on average.", "With the same couplings, quantum spins S would have mean-field and Curie–Weiss temperatures (S + 1)/S times as large as these classical ones.", "The remaining notes are on the crystal's structure and ground state.", "r²SCAN can choose the wrong magnetic order, or give one to a crystal that really has none."], "caution": "Some of these results are doubtful; see the notes after them.", "structure": {"cell": {"a": 5.244, "b": 8.795, "c": 5.247, "beta": 112.06}, "sites": [["Cu", "2a", 0, 0, 0], ["Mg", "2d", 0, 0.5, 0.5], ["Mg", "4g", 0, 0.3356, 0], ["Mg", "4h", 0, 0.1631, 0.5], ["O", "4i", 0.266, 0, 0.7349], ["O", "8j", 0.2433, 0.1667, 0.2465]], "relaxed_in": "r²SCAN", "starting_structure": "a calculated one from the Alexandria database"}, "values": {"neel_temperature_K": null, "mean_field_temperature_K": 20, "curie_weiss_temperature_K": -18, "model_keeps_the_order": false, "magnon_bandwidth_meV": null, "mean_spins_with_what_they_induce_μB": {"Cu": 1.0}, "chief_couplings": [{"pair": "Cu–Cu", "distance_Å": 5.12, "neighbours": 4, "spins": "parallel", "J_meV": 0.14}, {"pair": "Cu–Cu", "distance_Å": 5.25, "neighbours": 2, "spins": "parallel", "J_meV": -0.15}, {"pair": "Cu–Cu", "distance_Å": 5.25, "neighbours": 2, "spins": "opposed", "J_meV": -0.02}, {"pair": "Cu–Cu", "distance_Å": 5.86, "neighbours": 2, "spins": "opposed", "J_meV": -2.22}, {"pair": "Cu–Cu", "distance_Å": 6.59, "neighbours": 4, "spins": "opposed", "J_meV": -0.09}]}, "ground_state": {"method": "r²SCAN", "program": "dft", "energy_above_hull_meV_per_atom": 42, "magnetic_order": "antiferromagnetic"}, "notes_on_the_results": {"notes": ["All of one atom's couplings add up to: Cu +5.11 meV. In such a sum each counts as positive where it favours this order. In the model, parallel spins lie 4.9 meV per spin above this order, with the structure held.", "Cooled in UppASD, the model ends in a spiral or canted state, 0.01 meV per spin below this order. That gain is 0.2% of the cooled state's energy. In that state the Cu–Cu pairs at 5.12 Å that are parallel in this order have a mean cosine of +0.84, and the Cu–Cu pairs at 5.25 Å that are parallel in this order have a mean cosine of +0.42.", "In a classical Monte Carlo (UppASD) the cooled state orders at 7.5 K, against 20 K in mean field. Since that state isn't the collinear order that was calculated, only the mean-field figure, which is nearly the same for both, is given as a value. In one direction the order has next to no stiffness, so the Monte Carlo's figure depends much on the shape of the sample that was simulated, and isn't given as a value.", "The remaining notes are on the crystal's structure and ground state.", "Without a U, the gap in r²SCAN of a compound with moments on an open d shell can be several times too narrow."]}, "run_times": {"this_property": ["r²SCAN single point, 6 runs (24 atoms, spin-polarised): from 14 s (42 k-points) to 21 s (48 k-points) on 4 vCPUs (AMD EPYC), summing to 97 s.", "r²SCAN single point, 4 runs (24 atoms, 48 k-points, spin-polarised): 6 to 10 s each on 16 vCPUs (AMD EPYC), summing to 35 s.", "UppASD, classical Heisenberg Monte Carlo temperature scan with the model's ground state and spin waves (2 spins and 14 couplings per cell, supercells of some thousands of spins): 1.9 min on 16 vCPUs (AMD EPYC).", "Together these used 45 vCPU-minutes."]}}